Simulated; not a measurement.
{"formula": "RbTmHgTe3", "space_group": "Cmcm", "property": "refractive index and optical absorption", "method": {"name": "r²SCAN+rVV10 by independent particles, moved to HSE06's gap, without excitons, local fields, phonons or spin–orbit coupling", "program": "our DFT code", "known_error": "We have no test with 4f electrons held in the core, and in our tests on 54 other crystals with direct gaps over 1.2 eV, it missed the refractive index measured below the gap by 3% on average."}, "notes": ["If p, d or f levels of Hg and Te form a band edge, spin–orbit coupling mixes them, which can brighten a weak or forbidden transition, though not one that parity forbids, and can shrink the spread between polarisations. The 4f electrons of Tm are held in the core, so every transition from or to them is missing, and the real crystal can absorb light below these onsets.", "The onsets share the error of HSE06's gap. In our tests on six semiconductors with 4f electrons in the core, HSE06's gap was narrower than the measured one, mostly an edge of absorption, by 0.35 eV on average and by up to 0.6.", "The remaining notes are on the crystal's structure and ground state.", "Tm is calculated as trivalent, with its 4f electrons held in the core, so their moment and levels are left out. Its PAW file is pslibrary's, regenerated with an added f projector that was set by agreement with VASP.", "Tm's empty 4f level may really lie below the conduction band, and narrow the gap.", "The gap in r²SCAN+rVV10 is typically 20 to 30% too narrow, by our tests.", "With spin–orbit coupling a gap in r²SCAN+rVV10 is usually too narrow, so it needn't be nearer the real one than the gap without.", "The ground state's values with spin–orbit coupling are our DFT code's without it, plus the changes that VASP finds in r²SCAN, since our DFT code can't add it with our PAW files that hold 4f electrons in the core."], "caution": "Some of these results are doubtful; see the notes after them.", "structure": {"cell": {"a": 4.424, "b": 15.982, "c": 11.626}, "sites": [["Rb", "4c", 0, 0.2458, 0.25], ["Tm", "4a", 0, 0, 0], ["Hg", "4c", 0, 0.5446, 0.25], ["Te", "4c", 0, 0.9297, 0.25], ["Te", "8f", 0, 0.3701, 0.5421]], "relaxed_in": "r²SCAN+rVV10", "starting_structure": "a calculated one from the Alexandria database"}, "values": {"refractive_index_at_long_wavelengths": 2.71, "electronic_permittivity": 7.34, "refractive_index_at_589_nm": 3.06, "refractive_index_at_589_nm_by_polarisation": {"along a": 3.05, "along b": 2.89, "along c": 3.22}, "birefringence_at_long_wavelengths": 0.268, "birefringence_at_589_nm": 0.327, "abbe_number": null, "onset_of_direct_absorption_at_1_per_μm_eV": 1.8, "onset_above_band_gap_eV": 0.17, "onset_of_direct_absorption_at_10_per_μm_eV": 2.94, "direct_absorption_at_589_nm_per_μm": 2.8, "efficiency_of_an_ideal_solar_cell_0.5_μm_thick_by_direct_absorption_percent": 25.3}, "ground_state": {"method": "r²SCAN+rVV10", "program": "our DFT code", "energy_above_hull_meV_per_atom": 0, "magnetic_order_without_4f_moments": "none"}, "notes_on_the_results": {"notes": ["Every transition is moved up by 0.40 eV, which makes the least direct gap 1.62 eV, as in HSE06. That is also its band gap.", "The transition across r²SCAN+rVV10's least direct gap, at Γ, is weak: its Kane energy 2|p|²/m is 0.94 eV, as a mean over polarisations (2.8 along a, 0.00 along b and 0.00 along c). The first transition at that point whose mean Kane energy is 1 eV or more lies 0.37 eV higher.", "Some polarisation reaches 1 per μm at 1.65 eV, and at 2.01 eV all of them do, a spread of 0.36 eV. By axis, it is first reached at 1.65 eV along a, 2.01 eV along b and 1.86 eV along c.", "Up to 9 eV, the mean ε₂, smoothed by 0.1 eV, has peaks of 11 at 3.8 eV, 8.7 at 5.1 eV and 8.2 at 6.3 eV.", "Light of 589 nm lies above the direct gap, so the index there is the real part of a complex one, which we haven't tested and which can change fast with the wavelength. The mean index rises by 0.2028 from 656 to 486 nm, for an Abbe number of 10.1, which doesn't count, since the crystal absorbs at or near those wavelengths.", "Sunlight (AM1.5G) offers 24.8 mA/cm² above the band gap of 1.62 eV, of which a film 500 nm thick on a mirror, with no reflection at its front, absorbs 20.8. With only the radiative loss of a perfect absorber with that gap, a film's efficiency would be 25.3%.", "Spin–orbit coupling, which is left out, narrows the least direct gap by an estimated 0.22 eV, and may move the onsets by as much. The absorption at 589 nm could then be much stronger.", "The remaining notes are on the crystal's structure and ground state.", "The ground state's band edges weren't searched for again with spin–orbit coupling, so its gap with that may be too wide."]}, "run_times": {"this_property": ["Our DFT code, HSE06 single point (12 atoms, 48 k-points): 94 s on 32 vCPUs (Intel Xeon).", "Our DFT code, r²SCAN+rVV10 single point with independent-particle optics (12 atoms, 40 k-points, 20-point k-mesh for the optics, 169 bands, k·p interpolation between the k-points): 2.4 min on 4 vCPUs (Intel Xeon).", "Our DFT code, r²SCAN+rVV10 single point with independent-particle optics (12 atoms, 40 k-points, 1 k-point for the optics, 31 empty bands): 89 s on 4 vCPUs (Intel Xeon).", "Together these used 65 vCPU-minutes."]}}